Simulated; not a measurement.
{"formula": "DyIrSi3", "space_group": "I4mm", "property": "optical response and colour of a metal", "method": {"name": "r²SCAN", "program": "our DFT code", "known_error": "In our tests on 21 metals, its reflectance near 633 nm missed the measured one by 4 percentage points in the median, but by 19 to 28 in copper, TiN and AuAl₂, and in an earlier test by 38 in VN."}, "notes": ["The spectrum is that of independent particles, without local fields or spin–orbit coupling. The free electrons' damping isn't calculated, but taken as 0.1 eV. The transitions between bands are smeared by 0.1 eV, and their lifetimes, which would smooth peaks and dips, are left out.", "A reflectance is a flat surface's at normal incidence, and the colour is that of its mirror reflection in daylight. They and ε are means over polarisations. The film is free-standing and has that mean ε, and the sunlight is AM1.5G. The sphere is far smaller than the wavelength, and a value for a range is a mean over photon energy.", "The 4f electrons of Dy are held in the core, so every transition from or to them is missing.", "The lowest plasmon is taken as the first energy at which ε₁ rises through zero with an ε₂ under 2, or under 5 if that zero is sharp. The strongest peak of energy loss can lie far higher. Over 8 eV ε₁ often grazes zero, so the plasmon can be many eV wide, and another zero could have counted. Its energy hasn't been tested against measurement.", "The remaining notes are on the crystal's structure and ground state.", "A real form can lie above another if it is made at high pressure or temperature. DFT can also misrank two forms, as r²SCAN puts rutile above anatase, and hcp Co above bcc.", "Dy is calculated as trivalent, with its 4f electrons held in the core, so their moment and levels are left out. Its PAW file is pslibrary's, regenerated with an added f projector that was set by agreement with VASP.", "The ground state's values with spin–orbit coupling are our DFT code's without it, plus the changes that VASP finds in r²SCAN, since our DFT code can't add it with our PAW files that hold 4f electrons in the core."], "values": {"unscreened_plasma_energy_of_free_electrons_eV": 4.23, "least_unscreened_plasma_energy_over_polarisations_eV": 4.15, "polarisation_of_plasmon_and_onset": "none, as they are those of the mean ε", "lowest_plasmon_eV": 18.73, "interband_onset_eV": null, "reflectance_percent": {"450 nm": 54, "550 nm": 53, "633 nm": 56, "650 nm": 56}, "permittivity_at_633_nm": {"ε1": 0.7, "ε2": 25}, "interband_ε2": {"0.5 eV": 26, "0.75 eV": 26, "1 eV": 35, "1.25 eV": 24, "1.5 eV": 24, "2 eV": 24, "3 eV": 18, "5 eV": 8.1}, "colour_CIELAB": {"L*": 78, "a*": 2, "b*": 0, "C*": 2}, "sunlight_absorbed_by_an_opaque_piece_percent": 44, "daylight_through_a_10_nm_film_percent": 21, "width_of_hyperbolic_range_eV": 0.0, "absorption_of_a_small_sphere_in_water_um2_per_um3": {"400 to 700 nm": 11, "700 to 1350 nm": 4.7}, "mean_interband_ε2_from_800_to_2500_nm": 27}, "structure": {"cell": {"a": 4.166, "c": 9.775}, "sites": [["Dy", "2a", 0, 0, 0], ["Ir", "2a", 0, 0, 0.3449], ["Si", "2a", 0, 0, 0.5822], ["Si", "4b", 0, 0.5, 0.2323]], "relaxed_in": "r²SCAN", "starting_structure": "a calculated one from the Materials Project"}, "ground_state": {"method": "r²SCAN", "program": "our DFT code", "energy_above_hull_meV_per_atom": 25, "magnetic_order_without_4f_moments": "none"}, "notes_on_the_results": {"notes": ["The free electrons' plasma energy is 4.23 eV (4.3 across c and 4.2 along c). The mean ε₁ first rises through zero at 0.69 eV, but with an ε₂ of 29 that is too damped to count as a plasmon. The lowest zero that is sharp, or has little loss, is the plasmon at 18.73 eV.", "Up to 8 eV, the mean ε₂ of the transitions between bands has local peaks of 36 at 1.0 eV, 33 at 1.7 eV and 10 at 5.6 eV. It is already over 1 at 0.3 eV, the lowest energy that is looked at, so no onset is given. A clear window, in which it stays under 1 just above the plasmon, is looked for only where the plasmon lies under 5 eV.", "At 633 nm, by axis, ε is −3.4 + 31i across c and 9.0 + 14i along c. Depending on the polarisation, it reflects 63% across c and 42% along c, a contrast of 21 points.", "The absorption of a small sphere of it in water has no strong, clear peak between 0.5 and 5 eV, but rises to 60 μm² per μm³ by 5 eV. The sphere's plasmon needs ε₁ near −3.5 and a small ε₂.", "From 2.62 eV to 3.97 eV, ε₁ is negative for one polarisation and positive for another, and that is the widest of several such stretches. But to count as hyperbolic it has to be larger in size than ε₂ in both, and no such range is 0.05 eV wide. Within that stretch it comes nearest at 3.04 eV, where ε is −3.8 + 17i across c and 6.0 + 18i along c.", "The remaining notes are on the crystal's structure and ground state.", "The crystal lies 25 meV per atom above another structure of this formula, one from our own calculations in space group P-6m2."]}, "run_times": {"this_property": ["Our DFT code, r²SCAN single point with independent-particle optics (5 atoms, 864 k-points, 36 empty bands): 4.5 min on 4 vCPUs (AMD EPYC)."]}}